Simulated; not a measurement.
{"formula": "Sn4As6P", "space_group": "Cc", "property": "relaxed structure and formation energy", "method": {"name": "r²SCAN+rVV10", "program": "dft"}, "notes": ["The values with spin–orbit coupling rest on a further run, with no atom moved. All the others leave it out.", "The hull is built from a list of measured and predicted phases of these elements, in the same method. Most of those were relaxed by a learned potential and then loosely by DFT, which in a few left the potential's cell as it was.", "The states at the Fermi level are averaged over about 0.1 eV.", "A label such as Sn1 counts that element's sites, in the structure's order.", "Our list of phases has no other structure of this formula, so none was compared."], "values": {"formation_energy_eV_per_atom": 0.035, "energy_above_hull_meV_per_atom": 109, "cohesive_energy_eV_per_atom": 3.22, "band_gap_eV": 0.0, "states_at_fermi_level_per_eV_per_atom": 0.27, "unenhanced_sommerfeld_coefficient_mJ_per_K2_per_mol_of_atoms": 0.64, "density_g_per_cm3": 5.5, "volume_Å3_per_atom": 26.23, "magnetic_order": "none", "formation_energy_with_spin_orbit_eV_per_atom": 0.038, "band_gap_with_spin_orbit_eV": 0.0, "states_at_fermi_level_with_spin_orbit_per_eV_per_atom": 0.27, "dimensions_of_bonding": 3, "is_polar": true, "nearest_neighbours_Å": {"As–P": 2.29, "Sn–As": 2.66}, "neighbours": {"Sn1, Sn2, Sn3 and Sn4": "4 As at 2.66 to 2.82 Å [SnAs₄, with angles of 90 to 123°]", "As1, As2, As3 and As5": "1 P at 2.29 to 2.34 Å and 2 Sn at 2.66 to 2.76 Å", "As4 and As6": "4 Sn at 2.71 to 2.82 Å", "P": "4 As at 2.29 to 2.34 Å"}, "shortest_distances_of_other_pairs_Å": {"Sn–Sn": 3.87}, "lowest_mixture_of_other_formulas": [{"formula": "SnAs3", "space_group": "R-3m", "share_of_atoms": 0.455, "formation_energy_eV_per_atom": -0.059, "structure_is_by_analogy": true}, {"formula": "SnAs", "space_group": "I4mm", "share_of_atoms": 0.409, "formation_energy_eV_per_atom": -0.094, "structure_is_by_analogy": true}, {"formula": "SnP2", "space_group": "Pa-3", "share_of_atoms": 0.136, "formation_energy_eV_per_atom": -0.064, "structure_is_by_analogy": true}], "energy_above_that_mixture_meV_per_atom": 109}, "structure": {"cell": {"a": 13.656, "b": 7.16, "c": 12.943, "beta": 114.2}, "sites": [["Sn", "4a", 0, 0.0687, 0], ["Sn", "4a", 0.1257, 0.2564, 0.3317], ["Sn", "4a", 0.3077, 0.4094, 0.6986], ["Sn", "4a", 0.3246, 0.1246, 0.0078], ["As", "4a", 0.1037, 0.4936, 0.6718], ["As", "4a", 0.1352, 0.2894, 0.9529], ["As", "4a", 0.1568, 0.0138, 0.703], ["As", "4a", 0.3208, 0.2567, 0.5111], ["As", "4a", 0.3859, 0.2307, 0.2238], ["As", "4a", 0.4476, 0.2377, 0.8896], ["P", "4a", 0.0678, 0.2405, 0.761]], "relaxed_in": "r²SCAN+rVV10", "before_relaxation": {"source": "a calculated one from the Alexandria database", "space_group": "Cc", "cell": {"a": 13.669, "b": 7.326, "c": 13.126, "beta": 113.7}, "sites": [["Sn", "4a", 0, 0.0669, 0], ["Sn", "4a", 0.1261, 0.256, 0.3281], ["Sn", "4a", 0.3089, 0.4191, 0.6961], ["Sn", "4a", 0.3244, 0.1216, 0.0061], ["As", "4a", 0.1021, 0.4924, 0.6691], ["As", "4a", 0.1334, 0.2926, 0.9517], ["As", "4a", 0.1575, 0.017, 0.7022], ["As", "4a", 0.32, 0.2584, 0.5097], ["As", "4a", 0.3833, 0.2236, 0.2224], ["As", "4a", 0.447, 0.2445, 0.8853], ["P", "4a", 0.0668, 0.2423, 0.7603]]}}, "notes_on_the_results": {"notes": ["DFT reaches this structure both by itself and after a learned potential has taken the relaxation's first steps. No distortion of lower symmetry was looked for, except any that an order of spins or orbitals brings, so the crystal may be unstable against one.", "The formation energy is relative to grey Sn, grey As and black P (measured enthalpies usually start from red P or else from white P, which lies higher).", "No lower state came from starting with parallel or opposed spins."], "on_the_method": {"known_error": "On compounds with a large volume per atom in our tests, it missed measured formation enthalpies by 0.06 eV per atom and volumes by 1.7% on average. Its competing phases and elements may have used any of our builds. Put on one zero, their energies agreed within 0.13 meV per atom in nine of ten, but about one magnetic run in fifty ended in another state."}}, "run_times": {"relaxation_and_ground_state": ["The learned potential PET-MAD, first guess at the structure, which DFT may not use (22 atoms): 16 s on 4 vCPUs (AMD EPYC).", "r²SCAN+rVV10 single point, 11 runs: from 13 s (22 atoms, 64 k-points, light settings) to 61 s (22 atoms, 64 k-points, spin-polarised, light settings) on 16 vCPUs, summing to 6.4 min.", "r²SCAN+rVV10 relaxation, 2 runs (22 atoms, 7 steps): 23 s (24 k-points) and 57 s (72 k-points) on 16 vCPUs.", "r²SCAN+rVV10 single point with band energies (22 atoms, 81 k-points, bands at 149 k-points): 92 s on 16 vCPUs (AMD EPYC).", "r²SCAN+rVV10 single point with density of states (22 atoms, 32 k-points, 256-point k-mesh for the density of states): 33 s on 16 vCPUs (AMD EPYC).", "r²SCAN+rVV10+SOC single point with density of states (22 atoms, 32 k-points, 256-point k-mesh for the density of states): 2.5 min on 16 vCPUs (AMD EPYC).", "Together these used 3.3 vCPU-hours."]}}